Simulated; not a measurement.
{"formula": "Na5Br4Cl", "space_group": "Immm", "property": "refractive index and optical absorption", "method": {"name": "r²SCAN+rVV10 by independent particles, moved to HSE06's gap, without excitons, local fields, phonons or spin–orbit coupling", "program": "dft", "known_error": "In our tests on 54 crystals with direct gaps over 1.2 eV, it missed the refractive index measured below the gap by 3% on average, while Abbe numbers were about a quarter too high, and absorption near the edge was often only half the measured."}, "notes": ["The onsets rest on HSE06's gap, which is too narrow in such halides, and leave out excitons, which lower a real edge and so take back part of that error. In our tests on five, that gap lay from 1.5 eV under the measured edge of absorption to 0.3 above it.", "The remaining notes are on the crystal's structure and ground state.", "The gap of a halide in r²SCAN+rVV10 is typically 25 to 35% too narrow, by our tests."], "caution": "Some of these results are doubtful; see the notes after them.", "structure": {"cell": {"a": 4.122, "b": 5.841, "c": 20.634}, "sites": [["Na", "2a", 0, 0, 0], ["Na", "4i", 0, 0, 0.2013], ["Na", "4i", 0, 0, 0.4061], ["Br", "4j", 0.5, 0, 0.0991], ["Br", "4j", 0.5, 0, 0.3025], ["Cl", "2d", 0.5, 0, 0.5]], "relaxed_in": "r²SCAN+rVV10", "starting_structure": "a calculated one from the Alexandria database"}, "values": {"refractive_index_at_long_wavelengths": 1.67, "electronic_permittivity": 2.8, "refractive_index_at_589_nm": 1.7, "birefringence_at_long_wavelengths": 0.001, "birefringence_at_589_nm": 0.001, "abbe_number": 39, "onset_of_direct_absorption_at_1_per_μm_eV": 5.62, "onset_above_band_gap_eV": 0.09, "onset_of_direct_absorption_at_10_per_μm_eV": 6.41, "direct_absorption_at_589_nm_per_μm": 0, "efficiency_of_an_ideal_solar_cell_0.5_μm_thick_by_direct_absorption_percent": 0.0}, "ground_state": {"method": "r²SCAN+rVV10", "program": "dft", "energy_above_hull_meV_per_atom": 5, "magnetic_order": "none"}, "notes_on_the_results": {"notes": ["Every transition is moved up by 0.52 eV, which makes the least direct gap 5.54 eV, as in HSE06. That is also its band gap.", "The transition across r²SCAN+rVV10's least direct gap, at Γ, is allowed: its Kane energy 2|p|²/m is 2.76 eV, as a mean over polarisations (8.3 along a, 0.00 along b and 0.00 along c). Another strong transition lies only 0.11 eV higher, and isn't counted.", "Some polarisation reaches 1 per μm at 5.55 eV, and at 5.68 eV all of them do, a spread of 0.12 eV. By axis, it is first reached at 5.55 eV along a, 5.65 eV along b and 5.68 eV along c.", "Up to 13 eV, the mean ε₂, smoothed by 0.1 eV, has peaks of 6.1 at 9.0 eV and 4.8 at 11.1 eV.", "Spin–orbit coupling, which is left out, narrows the least direct gap by 0.14 eV, and may move the onsets by as much."]}, "run_times": {"this_property": ["HSE06 single point with band energies (10 atoms, 25 k-points, bands at 5 k-points): 9 s on 16 vCPUs (AMD EPYC).", "r²SCAN+rVV10 single point with independent-particle optics (10 atoms, 60 k-points, 30-point k-mesh for the optics, 86 bands, k·p interpolation between the k-points): 65 s on 4 vCPUs (AMD EPYC).", "r²SCAN+rVV10 single point with independent-particle optics (10 atoms, 60 k-points, 1 k-point for the optics, 27 empty bands): 18 s on 4 vCPUs (AMD EPYC).", "Together these used 7.9 vCPU-minutes."]}}